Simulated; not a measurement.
{"formula": "CuCdPtO4", "space_group": "Imma", "property": "relaxed structure and formation energy", "method": {"name": "r²SCAN", "program": "our DFT code", "known_error": "On oxides and halides in our tests, it missed measured formation enthalpies by 0.07 eV per atom and volumes by 1% on average. Its competing phases and elements may have used any of our builds. Put on one zero, their energies agreed within 0.13 meV per atom in nine of ten, but about one magnetic run in fifty ended in another state."}, "notes": ["A learned potential took the relaxation's first steps, and DFT finished it. No distortion of lower symmetry was looked for, except any that an order of spins or orbitals brings, so the crystal may be unstable against one.", "The values with spin–orbit coupling rest on a further run, with no atom moved and the spins started along c. All the others leave it out. In our tests on six compounds, our DFT code and VASP differed by 0.01 eV per atom on average in the coupling's effect on the formation energy.", "The hull is built from a list of measured and predicted phases of these elements, in the same method. Most of those were relaxed by a learned potential and then loosely by DFT, which in a few left the potential's cell as it was.", "In our tests the cohesive energies of 22 transition metals missed by 0.4 eV per atom on average, and a compound carries its elements' errors in proportion.", "A label such as O1 counts that element's sites, in the structure's order.", "The formation energy is relative to fcc Cu, hcp Cd, fcc Pt and O₂ molecules.", "Our list of phases has no other structure of this formula, so none was compared.", "r²SCAN binds monovalent Cu in oxides too weakly against divalent Cu and the metal, by about 0.1 eV for each Cu atom in our test against measurement. So it makes Cu₂O unstable against CuO and Cu, though the real one is stable.", "Its gap is called direct or indirect in the zone of the magnetic cell, which is twice as large as the crystal's primitive cell and folds its bands.", "r²SCAN can choose the wrong magnetic order, or give one to a crystal that really has none."], "caution": "Some of these results are doubtful; see the notes after them.", "values": {"formation_energy_eV_per_atom": -0.876, "energy_above_hull_meV_per_atom": 22, "cohesive_energy_eV_per_atom": 4.02, "band_gap_eV": 1.21, "gap_is_direct": false, "least_direct_gap_eV": 1.33, "density_g_per_cm3": 8.42, "volume_Å3_per_atom": 12.26, "magnetic_order": "antiferromagnetic", "kind_of_order_is_decided_in_this_method": true, "net_moment_μB_per_formula_unit": 0.0, "formation_energy_with_spin_orbit_eV_per_atom": -0.888, "band_gap_with_spin_orbit_eV": 1.19, "dimensions_of_bonding": 3, "is_polar": false, "nearest_neighbours_Å": {"Cu–O": 1.98, "Pt–O": 2.02, "Cd–O": 2.18}, "neighbours": {"Cu": "6 O (4 at 1.98 and 2 at 2.46 Å)", "Cd": "4 O at 2.18 Å [CdO₄ tetrahedron, angles 95 to 113°]", "Pt": "6 O at 2.02 Å [PtO₆ octahedron, angles 79 to 101°]", "O1": "2 Cu at 1.98 Å, 1 Pt at 2.02 Å and 1 Cd at 2.18 Å", "O2": "2 Pt at 2.02 Å, 1 Cd at 2.18 Å and 1 Cu at 2.46 Å"}, "shortest_distances_of_other_pairs_Å": {"Cu–Cu": 2.9, "Pt–Pt": 3.11, "Cu–Pt": 3.19, "Cd–Cd": 3.34, "Cu–Cd": 3.53, "Cd–Pt": 3.57}, "lowest_mixture_of_other_formulas": [{"formula": "Cd2Pt3O8", "space_group": "R-3m", "share_of_atoms": 0.464, "formation_energy_eV_per_atom": -0.889, "structure_is_by_analogy": true}, {"formula": "CuO", "space_group": "C2/c", "share_of_atoms": 0.286, "formation_energy_eV_per_atom": -0.771, "structure_is_from": "the Materials Project"}, {"formula": "Cd2PtO4", "space_group": "Pbam", "share_of_atoms": 0.25, "formation_energy_eV_per_atom": -1.059, "structure_is_from": "OQMD"}], "energy_above_that_mixture_meV_per_atom": 22}, "structure": {"cell": {"a": 5.793, "b": 6.224, "c": 9.523}, "sites": [["Cu", "4c", 0.25, 0.25, 0.25], ["Cd", "4e", 0, 0.25, 0.6627], ["Pt", "4a", 0, 0, 0], ["O", "8h", 0, 0.0418, 0.2106], ["O", "8i", 0.2224, 0.25, 0.9918]], "relaxed_in": "r²SCAN", "before_relaxation": {"source": "a calculated one from the Alexandria database", "space_group": "Imma", "cell": {"a": 5.857, "b": 6.308, "c": 9.708}, "sites": [["Cu", "4c", 0.25, 0.25, 0.25], ["Cd", "4e", 0, 0.25, 0.6636], ["Pt", "4a", 0, 0, 0], ["O", "8h", 0, 0.0425, 0.2088], ["O", "8i", 0.2229, 0.25, 0.9918]]}}, "notes_on_the_results": {"notes": ["Through its 6 O, Cu shares edges with 2 Cu and 4 Pt, and corners with 6 Cd. Through its 4 O, Cd shares corners with 6 Cu and 6 Pt. Through its 6 O, Pt shares edges with 4 Cu and 2 Pt, and corners with 6 Cd.", "Without a U, the gap in r²SCAN of a compound with moments on an open d shell can be several times too narrow."]}, "run_times": {"relaxation_and_ground_state": ["The learned potential PET-MAD, first guess at the structure, which DFT may not use (14 atoms): 13 s on 4 vCPUs (AMD EPYC).", "Our DFT code, r²SCAN single point, 9 runs: from 6 s (14 atoms, 48 k-points, spin-polarised) to 21 s (14 atoms, 96 k-points, spin-polarised, light settings) on 4 vCPUs, summing to 99 s.", "Our DFT code, r²SCAN single point, 9 runs (spin-polarised): from 7 s (14 atoms, 256 k-points) to 32 s (56 atoms, 32 k-points, light settings) on 16 vCPUs, summing to 2.4 min.", "Our DFT code, r²SCAN relaxation, 2 runs (spin-polarised): 8 s (14 atoms, 5×5×5 k-mesh, 6 steps) and 28 s (28 atoms, 30 k-points, 5 steps) on 16 vCPUs.", "Our DFT code, r²SCAN single point with band energies, 4 runs (28 atoms, spin-polarised): from 22 s (18 k-points, bands at 14 k-points) to 1.8 min (128 k-points, bands at 77 k-points) on 16 vCPUs, summing to 3.5 min.", "Our DFT code, r²SCAN+SOC single point with band energies (28 atoms, 18 k-points, bands at 14 k-points): 47 s on 16 vCPUs (Intel Xeon).", "Together these used 2.1 vCPU-hours."]}}